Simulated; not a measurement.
{"formula": "CaGeN2", "space_group": "I-42d", "property": "Pockels effect", "method": {"name": "r²SCAN perturbation theory for χ⁽²⁾, the Raman tensors, the Born charges and the vibrations at Γ, in a clamped cell at 0 K and at low optical frequency", "program": "The DFT code, with our own scripts for combining those by Veithen, Gonze and Ghosez's formula", "known_error": "In our tests on ten bulk crystals with gaps over 1.5 eV in r²SCAN, a main entry was typically 16% from the measured one and 0.6 to 1.3 times it, but three or four times off against films of AlN and GaN, and other entries were rougher."}, "notes": ["r is in Voigt's notation, with x, y and z along a, b and c. Symmetry gives the entries that aren't listed, and all change sign in the inverted crystal.", "Each largest value is over all polarisations of the light and directions of the field. The field's sense, which isn't given, is the one that makes r positive, and its parts' signs follow that.", "A field E changes the refractive index n by −n³rE/2.", "A direction in square brackets is a lattice vector's.", "The remaining notes are on the crystal's structure and ground state.", "A real form can lie above another if it is made at high pressure or temperature. DFT can also misrank two forms, as r²SCAN puts rutile above anatase, and hcp Co above bcc.", "The gap in r²SCAN is typically 20 to 30% too narrow, by our tests."], "caution": "The crystal's structure or ground state is in some doubt; see the notes after the results.", "structure": {"cell": {"a": 5.419, "c": 7.157}, "sites": [["Ca", "4a", 0, 0, 0], ["Ge", "4b", 0, 0, 0.5], ["N", "8d", 0.3295, 0.25, 0.125]], "relaxed_in": "r²SCAN", "starting_structure": "a calculated one from the Materials Project"}, "values": {"largest_r_pm_per_V": 3.21, "largest_n3r_pm_per_V": 39.1, "largest_n3r_over_the_permittivity_along_the_field_pm_per_V": 2.16, "of_the_largest_r": {"light_polarised": "along [110]", "field": "along c", "electrons_part_pm_per_V": 1.17, "ions_part_pm_per_V": 2.04, "clamped_permittivity_along_the_field": 20.8, "vibrations_that_give_most": [{"frequency_cm-1": 145, "part_pm_per_V": 1.41, "kinetic_energy": "71% on Ca, 16% on Ge and 13% on N"}, {"frequency_cm-1": 355, "part_pm_per_V": 1.07, "kinetic_energy": "73% on N and 26% on Ge"}, {"frequency_cm-1": 703, "part_pm_per_V": -0.44, "kinetic_energy": "94% on N"}]}, "of_the_largest_n3r_over_the_permittivity": {"light_polarised": "at θ = 59° from z and φ = 45° from x", "field": "at θ = 62° from z and φ = 45° from x", "refractive_index": 2.281, "r_pm_per_V": 2.49, "electrons_part_pm_per_V": 1.37, "ions_part_pm_per_V": 1.11, "clamped_permittivity_along_the_field": 13.6, "vibrations_that_give_most": [{"frequency_cm-1": 145, "part_pm_per_V": 0.48, "kinetic_energy": "71% on Ca, 16% on Ge and 13% on N"}, {"frequency_cm-1": 355, "part_pm_per_V": 0.36, "kinetic_energy": "73% on N and 26% on Ge"}]}, "r_pm_per_V": {"r63": -3.21, "r41": -1.79}, "electrons_parts_pm_per_V": {"r63": -1.17, "r41": -1.25}, "ions_parts_pm_per_V": {"r63": -2.04, "r41": -0.54}, "refractive_indices_for_light_polarised": {"across c": 2.301, "along c": 2.23}}, "ground_state": {"method": "r²SCAN", "program": "dft", "energy_above_hull_meV_per_atom": 7, "magnetic_order": "none"}, "notes_on_the_results": {"notes": ["The electrons' response keeps r²SCAN's own gap, which is about 3.3 eV on its k-mesh, though a mesh can miss the band edges. The cell is clamped, as above its acoustic resonances, so the part that a piezoelectric strain adds is left out.", "The product n³r is largest for about the same light and field as r.", "The remaining notes are on the crystal's structure and ground state.", "The crystal lies 7 meV per atom above another structure of this formula, one from our own calculations in space group Pca2_1."]}, "run_times": {"this_property": ["r²SCAN DFPT Raman tensors and χ⁽²⁾ with their ground state (8 atoms, 3×3×3 k-mesh, 5×5×5 k-mesh for the density and further k-points of its own for the field's response): 21 s on 16 vCPUs (AMD EPYC).", "r²SCAN DFPT Γ-point phonons, permittivity and Born charges with their ground state (8 atoms, 5×5×5 k-mesh, 5×5×5 k-mesh for the density and further k-points of its own for the field's response): 15 s on 16 vCPUs (AMD EPYC).", "Together these used 9.6 vCPU-minutes."]}}